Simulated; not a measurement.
{"formula": "CoP3", "space_group": "Im-3", "property": "point defect", "of": {"defect": "As on P's site"}, "method": {"name": "HSE06 supercell at one k-point, with the atoms held where r²SCAN left them after a search in PBEsol, and corrected for its size", "program": "VASP 6.6.1, with our DFT code for the band gap and the permittivities, and pydefect 0.10.1 for the correction", "known_error": "This sort of defect wasn't checked systematically, but donors' levels deeper than 0.1 eV were 0.3 eV from measured ones on average, and anion vacancies' 0.5 eV; those tests had no host whose gap r²SCAN closes."}, "notes": ["Charges from +2 to −2 were calculated, in a supercell of 64 atoms whose images lie 10.9 Å apart. There, at one mean-value k-point, away from Γ, VASP relaxed 15 defect structures with PBEsol, and then, with r²SCAN, the best at each charge that the defect held. A relaxation stops, often at its first step in the second functional, once it is predicted to gain under 4 meV more in the first or 8 meV in the second, and that gain is counted. One that runs out of steps may have up to 50 meV left. The size correction (after Kumagai and Oba) uses a static permittivity of 16.8, from our DFT code's perturbation theory with r²SCAN. That functional gives this crystal next to no gap, so the permittivity is a rough one, from a coarse k-mesh that avoids the points of high symmetry, and with the response to a field in HSE06.", "VASP then ran HSE06 on one of the defect's structures and on the perfect cell, with the atoms held. Those are the states that were stable in r²SCAN or might become so, and the hybrid hasn't tested any other charge. The valence-band top is the perfect cell's highest level, moved by r²SCAN's step from its k-point to the true top, and the gap of 0.2 eV is HSE06's by our DFT code.", "An electron that might trap itself beside it wasn't sought. Only the nearest neighbours are listed, so longer bonds may be left out.", "HSE06 may make the gap of a non-magnetic compound of Co far too wide, as it does pyrite's by over 1 eV, so levels may lie nearer one edge or both than is given."], "caution": "Some of these results are doubtful; see the notes after them.", "structure": {"cell": {"a": 7.69}, "sites": [["Co", "8c", 0.25, 0.25, 0.25], ["P", "24g", 0, 0.1455, 0.3478]], "relaxed_in": "r²SCAN", "starting_structure": "a measured one from the Crystallography Open Database"}, "values": {"host_band_gap_eV": 0.19, "stable_charges": [0], "transition_levels": []}, "ground_state": {"method": "r²SCAN", "program": "our DFT code", "energy_above_hull_meV_per_atom": 0, "magnetic_order": "none"}, "notes_on_the_results": {"notes": ["The defect is neutral at every Fermi level, with no level found in the gap. No positive state was found to be stable in the gap. No negative state was found to be stable in the gap.", "Counting from the valence-band top, the study from r²SCAN's energies, in the same gap, has no level in the gap.", "At a charge of 0, it has 2 Co at 2.27 Å and 2 P at 2.31 to 2.41 Å, where P had 2 Co at 2.22 Å and 2 P at 2.24 to 2.34 Å.", "In r²SCAN the crystal's bands meet or nearly do, so its step to the valence-band top is rough.", "The remaining notes are on the crystal's structure and ground state.", "The ground state's bands, in r²SCAN, touch or overlap only slightly, and that functional can close a real gap."]}, "run_times": {"this_property": ["Our DFT code, r²SCAN single point (16 atoms, 4×4×4 k-mesh): 7 s on 4 vCPUs (AMD EPYC).", "Our DFT code, HSE06 single point with band energies, 2 runs (16 atoms, 4×4×4 k-mesh): 35 s (bands at 1 k-point) and 47 s (bands at 2 k-points) on 16 vCPUs (AMD EPYC).", "Our DFT code, r²SCAN single point with band energies (16 atoms, 5×5×5 k-mesh, bands at 4 k-points): 6 s on 4 vCPUs (AMD EPYC).", "Our DFT code, r²SCAN DFPT permittivity and Born charges with their ground state (16 atoms, 32 k-points): 5.9 min on 4 vCPUs (AMD EPYC).", "Our DFT code, HSE06 DFPT permittivity and Born charges with their ground state (16 atoms, 32 k-points): 19 min on 16 vCPUs (AMD EPYC).", "Our DFT code, r²SCAN DFPT Γ-point phonons with their ground state (16 atoms, 32 k-points): 17 min on 16 vCPUs (AMD EPYC).", "pydefect, finite-size charge corrections, 12 runs: 3 to 4 s each on 4 vCPUs, summing to 37 s.", "Its runs, timed or not, include those on the perfect crystal, and the semilocal search for the defect's structures."]}}